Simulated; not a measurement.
{"material": "amorphous Zr₅₀Bi₂₅Ti₂₅ oxide", "nominal_atomic_percent": {"Bi": 8.7, "O": 65.22, "Ti": 8.7, "Zr": 17.39}, "how_its_cells_were_made": "The learned potential PET-MAD-S 1.6 cooled 6 melts of about 100 atoms (starting temperature 3700 to 4400 K) at 82 to 96 K/ps, with its pressure corrected to DFT's, to 45% of their starting temperature, and then to 300 K in a few ps. VASP, in r²SCAN+rVV10 without spin, then relaxed each glass's atoms and volume at 0 K. Springs kept the hot anions from pairing. So fast a quench leaves more disorder than a real glass has, and the composition may really crystallise or unmix.", "cell": "Number 4 of 6. One cell's values scatter about the glass's.", "atoms_in_the_cell": {"Bi": 8, "O": 64, "Ti": 9, "Zr": 17}, "structure": {"method": "A learned potential's quench, last relaxed in r²SCAN+rVV10 by our DFT code.", "cubic_cell_side_angstrom": 10.967, "positions_angstrom": {"Bi": [[0.36, 4.89, 9.4], [8.52, 2.58, 10.74], [4.26, 9.5, 5.99], [7.95, 2.75, 3.91], [2.31, 6.25, 5.93], [2.91, 7.58, 9.47], [4.92, 2.12, 1.99], [1.44, 2.07, 0.49]], "O": [[8.17, 9.56, 2.69], [1.44, 0.4, 4.7], [7.67, 4.91, 10.52], [2.3, 3.02, 4.96], [9.91, 5.67, 5.73], [9.29, 6.38, 8.39], [0.89, 0.63, 2.29], [9.63, 1.48, 3.48], [4.9, 3.66, 0.01], [7.15, 5.64, 6.71], [9.96, 0.08, 6.15], [3.43, 5.86, 3.55], [4.99, 0.84, 6.15], [5.92, 8.45, 7.41], [8.3, 9.73, 8.38], [9.1, 4.35, 2.8], [10.88, 2.78, 5.71], [9.15, 1.27, 9.19], [3.36, 2.64, 7.16], [6.77, 1.29, 2.6], [8.77, 0.47, 0.79], [3.51, 7.56, 7.31], [10.72, 9.27, 4.01], [0.55, 0.49, 10.29], [1.07, 7.03, 8.61], [3.82, 0.98, 3.75], [4.15, 6.53, 0.8], [5.66, 9.5, 2.79], [9.39, 8.41, 6.37], [1.07, 3.4, 2.51], [4.43, 5.37, 6.17], [5.77, 0.95, 0.3], [5.77, 7.32, 4.6], [7.9, 9.14, 10.81], [0.54, 6.38, 3.33], [5.16, 3.26, 4.51], [7.72, 0.88, 6.92], [8.39, 3.29, 6.16], [9.74, 3.78, 8.24], [2.65, 9.08, 4.58], [5.37, 9.42, 10.94], [1.41, 4.76, 7.31], [5.49, 10.88, 8.77], [5.87, 2.75, 8.39], [2.52, 10.36, 6.94], [6.47, 4.86, 2.74], [10.53, 9.53, 0.92], [1.35, 5.84, 0.74], [2.96, 9.7, 9.68], [3.3, 1.33, 9.64], [0.24, 9.74, 8.12], [8.32, 7.12, 3.66], [9.48, 6.24, 1.07], [3.45, 0.36, 1.24], [7.0, 6.87, 1.09], [7.16, 9.73, 5.25], [2.41, 8.77, 1.85], [0.77, 1.71, 7.78], [6.51, 7.05, 9.46], [2.07, 3.66, 9.71], [10.01, 8.2, 9.79], [4.57, 5.39, 9.03], [10.51, 3.35, 0.26], [0.71, 7.79, 6.13]], "Ti": [[7.96, 5.9, 2.31], [6.06, 1.19, 7.59], [10.46, 7.88, 8.01], [8.83, 4.96, 6.95], [4.28, 10.9, 10.6], [8.45, 10.02, 6.54], [3.98, 2.14, 5.22], [1.57, 3.04, 6.72], [6.86, 8.66, 3.84]], "Zr": [[9.57, 1.95, 7.22], [5.17, 5.42, 4.28], [2.52, 10.42, 2.97], [5.57, 6.46, 7.5], [0.76, 9.86, 5.85], [5.68, 5.54, 10.89], [6.85, 10.36, 1.33], [1.79, 0.16, 8.69], [9.74, 10.25, 10.19], [9.96, 10.5, 2.45], [10.92, 4.97, 1.93], [2.59, 6.85, 1.98], [6.52, 9.15, 9.21], [4.02, 3.34, 9.13], [10.19, 7.31, 4.58], [0.6, 2.07, 3.95], [8.48, 6.92, 10.43]]}}, "density": {"method": "The volume that VASP's r²SCAN+rVV10 gave after the learned potential's quench.", "known_error": "It was 4% from the measured density (root mean square) in 45 oxide glasses and dense films.", "g_per_cm3": 5.89}, "thermal_conductivity": {"method": "Calculated by the harmonic theory of Allen and Feldman, in r²SCAN+rVV10 without spin, by our plane-wave PAW DFT code. That relaxed the cell's atoms again at its volume, to 0.003 eV/Å, and found its force constants by perturbation theory, at 500 eV and Γ. They were interpolated to 4×4×4 wavevectors, with the long-ranged forces of the Born charges. A mode's diffusivity sums its couplings to the others by the heat flux, and we gave that sum's delta function a Gaussian's standard deviation of 1.1 meV, which is four spacings of the lower half of the modes. The modes have Bose–Einstein statistics, and the structure is frozen at every temperature. Anharmonicity, the long free paths of sound waves, any electrons' heat and a film's interfaces are left out.", "known_error": "It usually reads low, and it failed its check on films. For about 55 bulk oxide glasses at room temperature, it gave a median 0.8 of the measured value, and 0.65 to 1.1 for eight in ten. About a quarter of those were measured as diffusivities, which we multiplied by our own heat capacities. For 19 oxide and nitride films the median was 0.8 too, but that range was 0.5 to 1.6, and it predicted the changes between one laboratory's films no better than assuming none. In–Zn and In–Ga–Zn oxides read 0.45 to 0.75, and no oxide of Hf or Zr could be checked. Other temperatures are nearly unchecked, and the cold values can be much lower still, as Si₃N₄'s was at 100 K.", "at_300_k_w_per_m_k": 0.853, "along_x_y_and_z_at_300_k_w_per_m_k": [0.796, 0.888, 0.875], "by_temperature_w_per_m_k": {"100 K": 0.409, "150 K": 0.58, "200 K": 0.703, "250 K": 0.791, "300 K": 0.853, "400 K": 0.93, "500 K": 0.972, "600 K": 0.998}}, "dielectric_response": {"method": "Perturbation theory in r²SCAN+rVV10 by our DFT code, on a shifted 2×2×2 mesh, with the ions' part from the harmonic modes at Γ. One soft mode can dominate that part in a cell.", "known_error": "These weren't themselves checked against measurements. In 356 oxide cells both constants were a median 2% above those of a method in VASP, whose static constant erred by about 25% against measured oxides. That one was 1.6 to 1.8 times too high for five of nine films with much La or Zr, and only 0.4 to 0.6 of the four highest measured constants, those of Nb₂O₅, SrTa₂O₆, LaLuO₃ and a bismuth borate.", "electronic_dielectric_constant": 5.01, "static_dielectric_constant": 26.1, "mean_born_charges_e": {"Bi": 4.35, "O": -2.65, "Ti": 4.84, "Zr": 5.36}}, "run_times": ["r²SCAN+rVV10 relaxation, perturbation theory with a field and Allen–Feldman sums in our DFT code (98 atoms): 566 s on 16 vCPUs (AMD EPYC)."]}